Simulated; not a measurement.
{"formula": "SrNi2Ga3", "space_group": "Cmcm", "property": "plasma frequency and Fermi velocity", "method": {"name": "r²SCAN", "program": "The DFT code and BoltzTraP2 26.3.1", "known_error": "In our tests on 28 metals, its plasma frequencies missed the measured ones by 13% in the median and were mostly too high, most of all in the magnets Fe and FeSn, at 1.7 and 2.6 times the measured."}, "notes": ["BoltzTraP2 interpolated the bands from 1171 irreducible k-points. The sums over the Fermi surface are at 300 K, without spin–orbit coupling. The plasma frequency is Drude's, unscreened. All electrons are taken to have one mean free path λ, which isn't calculated. Correlations that make electrons heavier are left out."], "values": {"plasma_frequency_eV": 3.53, "rms_fermi_velocity_1e5_m_per_s": 4.17, "resistivity_times_mean_free_path_1e-16_ohm_m2": 18.2, "lowest_plasma_frequency_eV": 3.36, "highest_plasma_frequency_eV": 3.66, "resistivity_times_mean_free_path_along_best_axis_1e-16_ohm_m2": 16.9, "resistivity_times_mean_free_path_along_worst_axis_1e-16_ohm_m2": 21.0}, "structure": {"cell": {"a": 10.207, "b": 7.769, "c": 5.123}, "sites": [["Sr", "4c", 0, 0.1577, 0.25], ["Ni", "8e", 0.2997, 0, 0], ["Ga", "4c", 0, 0.5667, 0.25], ["Ga", "8g", 0.1967, 0.778, 0.25]], "relaxed_in": "r²SCAN", "starting_structure": "a calculated one from the Open Quantum Materials Database"}, "ground_state": {"method": "r²SCAN", "program": "dft", "energy_above_hull_meV_per_atom": 0, "magnetic_order": "none"}, "notes_on_the_results": {"notes": ["The plasma frequency is 3.66 eV along b, 3.56 along a and 3.36 along c, with a root mean square of 3.53. On their own k-mesh, these sums have 0.46 states per eV and atom at the Fermi level.", "The resistivity times λ is 16.9 × 10⁻¹⁶ Ω m² along c, 17.3 along b and 21.0 along a, with a harmonic mean of 18.2."]}, "run_times": {"this_property": ["r²SCAN single point with band energies, 7 runs (12 atoms, 200 k-points): from 11 s (bands at 75 k-points) to 39 s (bands at 1,171 k-points) on 16 vCPUs (AMD EPYC), summing to 2.5 min.", "BoltzTraP2, band interpolation and Boltzmann transport, 4 runs (12 atoms, 6 bands): from 3 s (75 irreducible k-points) to 8 s (1,171 irreducible k-points) on 4 vCPUs (Intel Xeon), summing to 18 s.", "Together these used 40 vCPU-minutes."]}}